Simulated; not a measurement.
{"material": "amorphous Ta₀.₆Ti₀.₄O₂.₃ on Si", "family": "amorphous insulators on silicon, germanium and other cubic channels", "design": {"channel": "Si", "host": "Ta", "guest": "Ti", "share": 0.4, "nitrogen": 0}, "what": "one periodic stack of amorphous Ta₀.₆Ti₀.₄O₂.₃ and Si(001), with two interfaces", "formula": "Ta20Ti13O92Si88", "method": "A stack is periodic, with two abrupt interfaces on Si(001), and has no native oxide, interlayer, hydrogen or fixed charge. The insulator has just enough extra anions to take the electrons of the faces' cut bonds. The insulator was melted and quenched between the faces by the learned potential PET-MAD, with every mass set to 25 u, under restraints that keep the channel whole, its back bonds free of anions, the anions apart and the film unpolarised. Then r²SCAN relaxed it for up to about eight steps at one k-point, with the channel's inner planes held, and lined up the two sides by the potentials at their atoms. The insulator's edges are medians over 6 cells of the glass alone, which PET-MAD quenched and r²SCAN relaxed. They are from PBE0 with 1/ε∞ of exact exchange, in one snapshot of PET-MAD's zero-point and 300 K vibrations. The channel's edges are HSE06's at r²SCAN's lattice, with the valence edge raised as spin–orbit coupling raises r²SCAN's. The code is our DFT code, but for the channel's lattice and spin–orbit shift and the glass's ε∞, which are VASP's.", "check_against_measurements": {"summary": "This method failed its check, against internal photoemission from one group on 12 channels and photoemission from seven groups on silicon. Between channels, a change in the insulator's conduction edge over the channel's valence edge was 0.68 eV off (root mean square), where 0.5 was allowed and predicting no change gives 0.70. A change of insulator was 0.69 eV off for electrons, against 0.64, and 0.87 for holes, against 0.92. Without silica, both were about twice as far off as predicting no change. Against internal photoemission, the conduction edges of insulators other than silica lay 0.5 eV too low on silicon, on average, and 0.5 eV too high on germanium. Barriers for holes were 0.7 eV too high on average, and Al₂O₃'s and HfO₂'s on silicon 0.9 to 2.3 eV too high. Nine of the alloy channels weren't compared, SiGe among them. The channel's gap, which the barrier for electrons subtracts, is unchecked, as are the density, the permittivity and the bonds.", "properties": {}}, "caveats": ["The potential feels no long-range field, and it sets where the ions near the interface end up, and so the interface's dipole. Melting eight pairs again in r²SCAN moved their mean barriers by up to 0.7 eV, and the standard errors leave that out.", "A stack has a gap if r²SCAN gives it over 0.3 eV at its one k-point. The others are averaged in, and the mean is unsound if they are the majority.", "By our own rule, a cell is partly crystallised if its cations' strongest Bragg peak is over half a perfect crystal's. Glassy ones have 0.15 to 0.4 of it, and some lie between.", "The hybrid's gaps of these glasses can miss those of real films by about 2 eV either way. Silica's is 9.9 eV against a measured 8.9 (Afanas'ev and Stesmans, 2000)."], "against_photoemission": "This very pair wasn't compared. In the check's Ta₂O₅ on Si, the barrier for holes is 0.53 eV above one group's measured value. This design may miss by another amount.", "this_stack": {"electron_barrier_ev": 0.078, "hole_barrier_ev": 4.107, "r2scan_gap_at_one_k_point_ev": 0.165}, "mean_of_all_stacks": {"electron_barrier_ev": 0.389, "hole_barrier_ev": 3.796, "percent_with_a_gap": 50.0}, "partly_crystallised": false, "strongest_bragg_peak_of_the_cations": 0.201, "mean_atom_of_the_channel_faces": {"bonds_to_insulator_anions": 2.062, "bonds_to_insulator_cations": 0.062, "bonds_along_the_face": 0.0, "share_with_under_four_bonds": 0.0}, "largest_force_left_ev_angstrom": 0.292, "quench_ps": 13.8, "structure_from_learned_potential": {"lattice_angstrom": [[10.88, 0.0, 0.0], [0.0, 10.88, 0.0], [0.0, 0.0, 30.96]], "sites_fractional": [["Si", 0.0169, 0.022, 0.4429], ["Si", 0.2402, 0.2116, 0.4425], ["Si", 0.003, 0.505, 0.4279], ["Si", 0.1958, 0.716, 0.4433], ["Si", 0.499, 0.0278, 0.4462], ["Si", 0.8005, 0.3025, 0.4419], ["Si", 0.5229, 0.5348, 0.4408], ["Si", 0.7332, 0.7349, 0.4357], ["Si", 0.1393, 0.3676, 0.3964], ["Si", 0.3718, 0.1171, 0.3928], ["Si", 0.115, 0.8727, 0.3977], ["Si", 0.3666, 0.6317, 0.3999], ["Si", 0.6282, 0.3794, 0.4004], ["Si", 0.8795, 0.136, 0.3988], ["Si", 0.6193, 0.8875, 0.4001], ["Si", 0.8693, 0.6292, 0.3892], ["Si", 0.005, 0.2515, 0.3519], ["Si", 0.2453, 0.9923, 0.3516], ["Si", 0.999, 0.7538, 0.3497], ["Si", 0.2555, 0.5007, 0.3526], ["Si", 0.5017, 0.2514, 0.3539], ["Si", 0.7508, 0.0058, 0.3546], ["Si", 0.4965, 0.7567, 0.3546], ["Si", 0.7446, 0.4963, 0.3503], ["Si", 0.125, 0.125, 0.3075], ["Si", 0.375, 0.375, 0.3075], ["Si", 0.125, 0.625, 0.3075], ["Si", 0.375, 0.875, 0.3075], ["Si", 0.625, 0.125, 0.3075], ["Si", 0.875, 0.375, 0.3075], ["Si", 0.625, 0.625, 0.3075], ["Si", 0.875, 0.875, 0.3075], ["Si", 0.0, 0.0, 0.2636], ["Si", 0.25, 0.25, 0.2636], ["Si", 0.0, 0.5, 0.2636], ["Si", 0.25, 0.75, 0.2636], ["Si", 0.5, 0.0, 0.2636], ["Si", 0.75, 0.25, 0.2636], ["Si", 0.5, 0.5, 0.2636], ["Si", 0.75, 0.75, 0.2636], ["Si", 0.125, 0.375, 0.2196], ["Si", 0.375, 0.125, 0.2196], ["Si", 0.125, 0.875, 0.2196], ["Si", 0.375, 0.625, 0.2196], ["Si", 0.625, 0.375, 0.2196], ["Si", 0.875, 0.125, 0.2196], ["Si", 0.625, 0.875, 0.2196], ["Si", 0.875, 0.625, 0.2196], ["Si", 0.0, 0.25, 0.1757], ["Si", 0.25, 0.0, 0.1757], ["Si", 0.0, 0.75, 0.1757], ["Si", 0.25, 0.5, 0.1757], ["Si", 0.5, 0.25, 0.1757], ["Si", 0.75, 0.0, 0.1757], ["Si", 0.5, 0.75, 0.1757], ["Si", 0.75, 0.5, 0.1757], ["Si", 0.125, 0.125, 0.1318], ["Si", 0.375, 0.375, 0.1318], ["Si", 0.125, 0.625, 0.1318], ["Si", 0.375, 0.875, 0.1318], ["Si", 0.625, 0.125, 0.1318], ["Si", 0.875, 0.375, 0.1318], ["Si", 0.625, 0.625, 0.1318], ["Si", 0.875, 0.875, 0.1318], ["Si", 0.994, 0.0012, 0.0861], ["Si", 0.2522, 0.2507, 0.0869], ["Si", 0.004, 0.495, 0.0869], ["Si", 0.244, 0.7567, 0.0889], ["Si", 0.4995, 0.9974, 0.0885], ["Si", 0.7519, 0.2512, 0.0877], ["Si", 0.4998, 0.4975, 0.0894], ["Si", 0.7503, 0.7539, 0.0861], ["Si", 0.137, 0.3795, 0.0404], ["Si", 0.3743, 0.1176, 0.0446], ["Si", 0.1122, 0.8684, 0.0421], ["Si", 0.3772, 0.6322, 0.0502], ["Si", 0.6234, 0.3729, 0.0451], ["Si", 0.8717, 0.1307, 0.0408], ["Si", 0.629, 0.8895, 0.0421], ["Si", 0.8756, 0.6185, 0.0446], ["Si", 0.0257, 0.2333, 0.0], ["Si", 0.224, 0.0134, 0.0027], ["Si", 0.0149, 0.7122, 0.9976], ["Si", 0.2493, 0.5354, 0.0009], ["Si", 0.5197, 0.225, 0.0035], ["Si", 0.7377, 0.0255, 0.9922], ["Si", 0.5212, 0.7324, 0.007], ["Si", 0.7248, 0.5208, 0.0024], ["Ti", 0.453, 0.1565, 0.5165], ["O", 0.6477, 0.3286, 0.6543], ["O", 0.0417, 0.2366, 0.7728], ["O", 0.5617, 0.344, 0.7487], ["O", 0.1627, 0.7598, 0.7662], ["O", 0.3485, 0.6774, 0.8158], ["O", 0.9177, 0.1778, 0.8726], ["O", 0.7896, 0.2556, 0.7355], ["O", 0.5128, 0.7259, 0.8733], ["O", 0.354, 0.99, 0.8724], ["O", 0.7011, 0.2728, 0.9004], ["Ta", 0.2639, 0.0439, 0.6121], ["O", 0.2624, 0.0619, 0.7356], ["O", 0.844, 0.5065, 0.8674], ["Ti", 0.6481, 0.8461, 0.8561], ["O", 0.987, 0.2787, 0.9513], ["Ta", 0.1956, 0.7416, 0.827], ["O", 0.1247, 0.1211, 0.4552], ["Ta", 0.2376, 0.3442, 0.6734], ["O", 0.7141, 0.5712, 0.6367], ["O", 0.4276, 0.9899, 0.4906], ["O", 0.9571, 0.6808, 0.7179], ["O", 0.589, 0.0066, 0.8633], ["Ta", 0.3952, 0.6687, 0.912], ["O", 0.3776, 0.4291, 0.7978], ["Ta", 0.918, 0.0574, 0.6117], ["O", 0.6112, 0.1544, 0.5532], ["O", 0.8282, 0.97, 0.5676], ["O", 0.8456, 0.413, 0.7905], ["O", 0.6235, 0.4344, 0.8322], ["Ti", 0.0638, 0.2572, 0.8994], ["O", 0.0749, 0.3176, 0.696], ["Ta", 0.5868, 0.7256, 0.7442], ["O", 0.954, 0.476, 0.5675], ["O", 0.8183, 0.1119, 0.6584], ["Ti", 0.2032, 0.1943, 0.7668], ["O", 0.5589, 0.1549, 0.4663], ["O", 0.5648, 0.109, 0.702], ["O", 0.0302, 0.8141, 0.5553], ["Ta", 0.1244, 0.6515, 0.7226], ["O", 0.7094, 0.4358, 0.5629], ["O", 0.2252, 0.8762, 0.5965], ["O", 0.693, 0.184, 0.8203], ["Ta", 0.4234, 0.4606, 0.7355], ["O", 0.9687, 0.902, 0.6373], ["O", 0.456, 0.3179, 0.5458], ["Ti", 0.1148, 0.4917, 0.5808], ["O", 0.6216, 0.1284, 0.9859], ["O", 0.9495, 0.7265, 0.9503], ["O", 0.2594, 0.955, 0.9557], ["Ta", 0.3788, 0.3698, 0.9147], ["O", 0.8241, 0.8926, 0.9851], ["Ta", 0.7024, 0.4403, 0.8973], ["O", 0.2182, 0.3275, 0.92], ["O", 0.4481, 0.7569, 0.9609], ["Ti", 0.0582, 0.7704, 0.6207], ["O", 0.0467, 0.4971, 0.7654], ["Ti", 0.6995, 0.2035, 0.6866], ["O", 0.2809, 0.1722, 0.8168], ["Ta", 0.8859, 0.8515, 0.5279], ["O", 0.8093, 0.9407, 0.8613], ["O", 0.8051, 0.7034, 0.5543], ["O", 0.1531, 0.7302, 0.6701], ["O", 0.4749, 0.8471, 0.7255], ["Ti", 0.2451, 0.7633, 0.5482], ["O", 0.2369, 0.4434, 0.5445], ["Ti", 0.5667, 0.4816, 0.6478], ["O", 0.762, 0.4729, 0.9539], ["O", 0.5257, 0.5803, 0.6986], ["O", 0.3662, 0.9979, 0.6609], ["O", 0.1259, 0.1233, 0.9922], ["Ta", 0.8596, 0.8628, 0.9259], ["O", 0.2623, 0.2074, 0.6423], ["Ta", 0.9767, 0.4905, 0.8259], ["O", 0.3216, 0.2324, 0.4852], ["O", 0.772, 0.0392, 0.9347], ["O", 0.4664, 0.5, 0.4877], ["O", 0.0216, 0.9209, 0.9118], ["O", 0.6231, 0.6285, 0.994], ["O", 0.5259, 0.5835, 0.7741], ["O", 0.1347, 0.6248, 0.9877], ["O", 0.1587, 0.9038, 0.8378], ["Ta", 0.6926, 0.3256, 0.7874], ["O", 0.2539, 0.7578, 0.8944], ["Ta", 0.4259, 0.0154, 0.7192], ["O", 0.7751, 0.2586, 0.4914], ["O", 0.0573, 0.6416, 0.8396], ["Ta", 0.4319, 0.1028, 0.8392], ["O", 0.8063, 0.7896, 0.4765], ["O", 0.3724, 0.6687, 0.5481], ["O", 0.415, 0.3951, 0.6756], ["Ta", 0.188, 0.9546, 0.8989], ["O", 0.0654, 0.3766, 0.8544], ["O", 0.1533, 0.6511, 0.5822], ["O", 0.2941, 0.3095, 0.7352], ["O", 0.6321, 0.6334, 0.452], ["O", 0.0928, 0.6053, 0.4541], ["Ta", 0.7649, 0.1111, 0.8751], ["Ta", 0.7333, 0.2675, 0.5493], ["O", 0.4793, 0.5105, 0.6007], ["O", 0.8666, 0.209, 0.5806], ["Ti", 0.8147, 0.5643, 0.5833], ["Ti", 0.841, 0.6131, 0.681], ["O", 0.6418, 0.7941, 0.7978], ["O", 0.9363, 0.6478, 0.6296], ["O", 0.4687, 0.0503, 0.782], ["O", 0.9629, 0.9672, 0.488], ["O", 0.8677, 0.4631, 0.6997], ["O", 0.9036, 0.4121, 0.4523], ["O", 0.3396, 0.5194, 0.8764], ["O", 0.7257, 0.7168, 0.7122], ["O", 0.5398, 0.497, 0.9085], ["O", 0.4443, 0.2555, 0.8735], ["O", 0.0867, 0.0908, 0.605], ["Ti", 0.4566, 0.5335, 0.8291], ["Ti", 0.9606, 0.3531, 0.7369], ["O", 0.3563, 0.0864, 0.5668], ["O", 0.1509, 0.1191, 0.8933], ["O", 0.3356, 0.5266, 0.9564], ["O", 0.7294, 0.7666, 0.9021], ["O", 0.4505, 0.2947, 0.9636], ["Ta", 0.4073, 0.478, 0.5446], ["O", 0.2201, 0.7785, 0.49], ["O", 0.1705, 0.4579, 0.6347], ["O", 0.2664, 0.5409, 0.7214]]}, "structure_after_r2scan": {"lattice_angstrom": [[10.88, 0.0, 0.0], [0.0, 10.88, 0.0], [0.0, 0.0, 30.96]], "sites_fractional": [["Si", 0.0172, 0.0186, 0.4412], ["Si", 0.2358, 0.2112, 0.4397], ["Si", 0.0013, 0.5048, 0.4268], ["Si", 0.1957, 0.7135, 0.4416], ["Si", 0.4949, 0.0271, 0.4448], ["Si", 0.8006, 0.3018, 0.4409], ["Si", 0.5272, 0.5308, 0.4387], ["Si", 0.7334, 0.7334, 0.4332], ["Si", 0.1374, 0.368, 0.3961], ["Si", 0.3702, 0.1161, 0.3919], ["Si", 0.1156, 0.8705, 0.3968], ["Si", 0.3666, 0.6278, 0.4002], ["Si", 0.6296, 0.3764, 0.3993], ["Si", 0.8783, 0.1342, 0.3989], ["Si", 0.6193, 0.8882, 0.4003], ["Si", 0.8691, 0.6279, 0.3878], ["Si", 0.0041, 0.2504, 0.3518], ["Si", 0.2444, 0.9913, 0.3507], ["Si", 0.9988, 0.753, 0.349], ["Si", 0.2545, 0.4997, 0.3522], ["Si", 0.5013, 0.2502, 0.3531], ["Si", 0.7501, 0.0055, 0.3542], ["Si", 0.4958, 0.7558, 0.3548], ["Si", 0.7443, 0.4952, 0.3494], ["Si", 0.125, 0.125, 0.3075], ["Si", 0.375, 0.375, 0.3075], ["Si", 0.125, 0.625, 0.3075], ["Si", 0.375, 0.875, 0.3075], ["Si", 0.625, 0.125, 0.3075], ["Si", 0.875, 0.375, 0.3075], ["Si", 0.625, 0.625, 0.3075], ["Si", 0.875, 0.875, 0.3075], ["Si", 0.0, 0.0, 0.2636], ["Si", 0.25, 0.25, 0.2636], ["Si", 0.0, 0.5, 0.2636], ["Si", 0.25, 0.75, 0.2636], ["Si", 0.5, 0.0, 0.2636], ["Si", 0.75, 0.25, 0.2636], ["Si", 0.5, 0.5, 0.2636], ["Si", 0.75, 0.75, 0.2636], ["Si", 0.125, 0.375, 0.2196], ["Si", 0.375, 0.125, 0.2196], ["Si", 0.125, 0.875, 0.2196], ["Si", 0.375, 0.625, 0.2196], ["Si", 0.625, 0.375, 0.2196], ["Si", 0.875, 0.125, 0.2196], ["Si", 0.625, 0.875, 0.2196], ["Si", 0.875, 0.625, 0.2196], ["Si", 0.0, 0.25, 0.1757], ["Si", 0.25, 0.0, 0.1757], ["Si", 0.0, 0.75, 0.1757], ["Si", 0.25, 0.5, 0.1757], ["Si", 0.5, 0.25, 0.1757], ["Si", 0.75, 0.0, 0.1757], ["Si", 0.5, 0.75, 0.1757], ["Si", 0.75, 0.5, 0.1757], ["Si", 0.125, 0.125, 0.1318], ["Si", 0.375, 0.375, 0.1318], ["Si", 0.125, 0.625, 0.1318], ["Si", 0.375, 0.875, 0.1318], ["Si", 0.625, 0.125, 0.1318], ["Si", 0.875, 0.375, 0.1318], ["Si", 0.625, 0.625, 0.1318], ["Si", 0.875, 0.875, 0.1318], ["Si", 0.9966, 0.9994, 0.086], ["Si", 0.2539, 0.2483, 0.0865], ["Si", 0.0066, 0.4929, 0.087], ["Si", 0.2464, 0.7541, 0.0883], ["Si", 0.5004, 0.9964, 0.0879], ["Si", 0.753, 0.2508, 0.0878], ["Si", 0.5011, 0.4958, 0.0892], ["Si", 0.7516, 0.7522, 0.0865], ["Si", 0.1399, 0.3772, 0.0395], ["Si", 0.3742, 0.1149, 0.0431], ["Si", 0.1151, 0.8663, 0.0413], ["Si", 0.379, 0.6287, 0.0489], ["Si", 0.6237, 0.3707, 0.0444], ["Si", 0.8761, 0.1319, 0.0413], ["Si", 0.6313, 0.887, 0.0418], ["Si", 0.8785, 0.6172, 0.0451], ["Si", 0.0309, 0.2289, 0.9996], ["Si", 0.2257, 0.0086, 0.0006], ["Si", 0.0189, 0.7085, 0.9984], ["Si", 0.2514, 0.5321, 0.9994], ["Si", 0.5222, 0.2209, 0.003], ["Si", 0.7434, 0.0255, 0.9944], ["Si", 0.5256, 0.7283, 0.0072], ["Si", 0.7289, 0.5186, 0.0035], ["Ti", 0.4432, 0.1532, 0.5147], ["O", 0.663, 0.2979, 0.6494], ["O", 0.0541, 0.2274, 0.7525], ["O", 0.5662, 0.3207, 0.748], ["O", 0.1702, 0.7089, 0.7629], ["O", 0.3732, 0.6806, 0.8115], ["O", 0.9217, 0.1707, 0.8715], ["O", 0.795, 0.2452, 0.7365], ["O", 0.5244, 0.7285, 0.8736], ["O", 0.3601, 0.983, 0.8684], ["O", 0.7063, 0.274, 0.9002], ["Ta", 0.257, 0.0291, 0.6139], ["O", 0.2722, 0.0387, 0.7364], ["O", 0.8401, 0.5139, 0.867], ["Ti", 0.6547, 0.8459, 0.8605], ["O", 0.9921, 0.2736, 0.9502], ["Ta", 0.2101, 0.7261, 0.8226], ["O", 0.1222, 0.12, 0.4536], ["Ta", 0.2403, 0.338, 0.6675], ["O", 0.722, 0.5638, 0.6318], ["O", 0.4214, 0.99, 0.4896], ["O", 0.9641, 0.6564, 0.7125], ["O", 0.5948, 0.0066, 0.8662], ["Ta", 0.4097, 0.6593, 0.9112], ["O", 0.3788, 0.4306, 0.7876], ["Ta", 0.9158, 0.0326, 0.6109], ["O", 0.603, 0.1546, 0.5513], ["O", 0.826, 0.945, 0.5667], ["O", 0.8553, 0.3999, 0.7915], ["O", 0.6236, 0.4319, 0.8294], ["Ti", 0.0681, 0.2422, 0.8993], ["O", 0.0899, 0.4151, 0.6951], ["Ta", 0.6042, 0.73, 0.7504], ["O", 0.9549, 0.4522, 0.5606], ["O", 0.8287, 0.0896, 0.6604], ["Ti", 0.2174, 0.1793, 0.761], ["O", 0.5515, 0.1558, 0.4659], ["O", 0.5776, 0.0903, 0.7015], ["O", 0.04, 0.7997, 0.5517], ["Ta", 0.1282, 0.6026, 0.7172], ["O", 0.7046, 0.4167, 0.5693], ["O", 0.2257, 0.8608, 0.5981], ["O", 0.6938, 0.1778, 0.8211], ["Ta", 0.4426, 0.437, 0.724], ["O", 0.9689, 0.8749, 0.6354], ["O", 0.4315, 0.3094, 0.5483], ["Ti", 0.1189, 0.4731, 0.568], ["O", 0.6244, 0.1242, 0.9854], ["O", 0.9505, 0.7218, 0.9512], ["O", 0.2625, 0.9478, 0.9532], ["Ta", 0.384, 0.3633, 0.9129], ["O", 0.8371, 0.897, 0.9861], ["Ta", 0.7056, 0.4421, 0.8995], ["O", 0.2252, 0.3157, 0.9159], ["O", 0.4535, 0.7495, 0.96], ["Ti", 0.0631, 0.7446, 0.6202], ["O", 0.0475, 0.4892, 0.7701], ["Ti", 0.7116, 0.1855, 0.6871], ["O", 0.2889, 0.1691, 0.8133], ["Ta", 0.8938, 0.8392, 0.5249], ["O", 0.815, 0.9383, 0.8638], ["O", 0.8182, 0.6834, 0.5501], ["O", 0.157, 0.6971, 0.6669], ["O", 0.4851, 0.8343, 0.7257], ["Ti", 0.2394, 0.7557, 0.5461], ["O", 0.2317, 0.4537, 0.5266], ["Ti", 0.5875, 0.4522, 0.6344], ["O", 0.7707, 0.4696, 0.9548], ["O", 0.5537, 0.5249, 0.6875], ["O", 0.3734, 0.9889, 0.6605], ["O", 0.128, 0.1178, 0.9879], ["Ta", 0.869, 0.8615, 0.9275], ["O", 0.221, 0.1773, 0.654], ["Ta", 0.9788, 0.4881, 0.8298], ["O", 0.3154, 0.2305, 0.4833], ["O", 0.7795, 0.0417, 0.9362], ["O", 0.4851, 0.4857, 0.487], ["O", 0.0323, 0.9031, 0.9077], ["O", 0.6293, 0.627, 0.993], ["O", 0.5408, 0.5759, 0.764], ["O", 0.1381, 0.6227, 0.9857], ["O", 0.1706, 0.8861, 0.8322], ["Ta", 0.6979, 0.3157, 0.7873], ["O", 0.2689, 0.7456, 0.891], ["Ta", 0.436, 0.0005, 0.7177], ["O", 0.7732, 0.2583, 0.4909], ["O", 0.0757, 0.6279, 0.8427], ["Ta", 0.4388, 0.0995, 0.837], ["O", 0.8061, 0.7851, 0.4749], ["O", 0.3672, 0.6618, 0.5448], ["O", 0.4166, 0.3577, 0.666], ["Ta", 0.1981, 0.9395, 0.8958], ["O", 0.0615, 0.3651, 0.8551], ["O", 0.1522, 0.6317, 0.5799], ["O", 0.3021, 0.2908, 0.7296], ["O", 0.6324, 0.6328, 0.45], ["O", 0.0893, 0.6068, 0.4532], ["Ta", 0.7673, 0.108, 0.8777], ["Ta", 0.7345, 0.2546, 0.5492], ["O", 0.4797, 0.5074, 0.5956], ["O", 0.8625, 0.1818, 0.5798], ["Ti", 0.8271, 0.5501, 0.581], ["Ti", 0.8362, 0.5987, 0.6797], ["O", 0.6649, 0.7928, 0.8019], ["O", 0.9401, 0.6206, 0.6271], ["O", 0.479, 0.0421, 0.7812], ["O", 0.9665, 0.9609, 0.4869], ["O", 0.849, 0.4483, 0.7003], ["O", 0.9022, 0.4122, 0.4517], ["O", 0.3614, 0.5099, 0.8712], ["O", 0.7277, 0.7077, 0.7124], ["O", 0.5474, 0.4995, 0.9132], ["O", 0.4512, 0.2525, 0.8708], ["O", 0.0808, 0.068, 0.6018], ["Ti", 0.4595, 0.5271, 0.82], ["Ti", 0.9616, 0.3607, 0.7374], ["O", 0.3434, 0.0822, 0.5692], ["O", 0.1544, 0.1033, 0.8898], ["O", 0.3332, 0.5188, 0.9532], ["O", 0.7325, 0.7683, 0.9066], ["O", 0.4552, 0.2866, 0.9611], ["Ta", 0.4045, 0.4724, 0.54], ["O", 0.2215, 0.7786, 0.4881], ["O", 0.1982, 0.4038, 0.6139], ["O", 0.2946, 0.5254, 0.7109]]}, "definitions": "The barrier for holes is the channel's valence edge less the insulator's, and that for electrons is the insulator's conduction edge less the channel's. By our own rule, the glass's valence edge passes over one filled level for every 20 anions, which in oxides usually puts it 0.2 to 0.7 eV under the highest, and with nitrogen can put it further. Its conduction edge passes over up to as many empty levels that are spread over fewer than ten atoms.", "run_times": ["r²SCAN and HSE06 on the channel's crystal in our DFT code (8 atoms): 26 s on 16 vCPUs (Intel Xeon).", "melt, quench and vibrations of the glass with PET-MAD, 6 runs (99 atoms): 1,526 to 2,087 s each on 4 vCPUs (AMD EPYC).", "r²SCAN relaxation of the glass in our DFT code, 6 runs (99 atoms): 142 to 1,364 s each on 16 vCPUs (AMD EPYC, Intel Xeon).", "levels of the glass in our DFT code, once with HSE06 and twice with dielectric-dependent PBE0, 6 runs (99 atoms): 264 to 452 s each on 16 vCPUs (AMD EPYC, Intel Xeon).", "melt and quench of the insulator on the channel with PET-MAD, 10 runs (213 atoms): 914 to 1,287 s each on 16 vCPUs (AMD EPYC, Intel Xeon).", "r²SCAN relaxation of the stack in our DFT code, 10 runs (213 atoms): 122 to 420 s each on 16 vCPUs (AMD EPYC, Intel Xeon)."]}